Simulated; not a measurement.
{"formula": "AgBi4F13", "space_group": "I-4", "property": "point defect", "of": {"defect": "interstitial F"}, "method": {"name": "r²SCAN supercell at one k-point, searched from several starting structures in PBEsol, corrected for its size, and set against HSE06's band edges", "program": "VASP 6.6.1, with our DFT code for the band edges and the permittivity, and pydefect 0.10.1 for the correction"}, "notes": ["Charges from +1 to −1 were calculated, in a supercell of 72 atoms whose images lie 10.9 Å apart. There, at one mean-value k-point, away from Γ, VASP relaxed nine defect structures with PBEsol, and then, with r²SCAN, the best at each charge that the defect held. A relaxation stops, often at its first step in the second functional, once it is predicted to gain under 4 meV more in the first or 8 meV in the second, and that gain is counted. One that runs out of steps may have up to 50 meV left. The size correction (after Kumagai and Oba) uses a static permittivity of 20 to 36 by axis.", "The band edges are HSE06's, by our DFT code, 5.7 eV apart. Aligned by the mean electrostatic potential, HSE06's valence-band top lies 1.07 eV below r²SCAN's, and its conduction-band bottom 0.41 eV above r²SCAN's, whose gap is 4.19 eV with the supercell's settings. These values leave out spin–orbit coupling, which narrows the ground state's gap by 0.84 eV. Unless it is said below, a deep level stays put while those edges move, so its depth changes by that edge's shift.", "Only its likeliest places were calculated, so a lower one may have been missed. Only the nearest neighbours are listed, so longer bonds may be left out.", "The remaining notes are on the crystal's structure and ground state.", "r²SCAN puts Cu's and Ag's filled d levels too high, so such a compound's gap is typically 1 to 2 eV too narrow, and can close.", "With spin–orbit coupling a gap in r²SCAN is usually too narrow, so it needn't be nearer the real one than the gap without."], "caution": "Some of these results are doubtful; see the notes after them.", "values": {"stable_charges": null, "transition_levels": null, "formation_energy_with_fermi_level_at_valence_band_top_eV": null, "formation_energy_with_fermi_level_in_mid_gap_eV": null}, "structure": {"cell": {"a": 9.093, "c": 6.043}, "sites": [["Ag", "2a", 0, 0, 0], ["Bi", "8g", 0.0618, 0.2976, 0.5095], ["F", "2c", 0, 0.5, 0.25], ["F", "8g", 0.0665, 0.3588, 0.8935], ["F", "8g", 0.0834, 0.8588, 0.6871], ["F", "8g", 0.1204, 0.7704, 0.2765]], "relaxed_in": "r²SCAN", "starting_structure": "a guess, made by putting other elements into another crystal's structure, and relaxing or resizing it with learned potentials"}, "ground_state": {"method": "r²SCAN", "program": "our DFT code", "energy_above_hull_meV_per_atom": 0, "magnetic_order": "none"}, "notes_on_the_results": {"notes": ["The defect's levels aren't settled, since at a charge of +1 a run didn't finish or didn't settle.", "The study goes on without counting those runs of the defect, so none of the numbers below is settled. As the Fermi level rises through the gap, the defect's charge goes from 0 to −1. (0/−1) lies 1.67 eV above the valence-band top and 4.00 eV below the conduction-band bottom: its hole traps itself on a single Ag (one with 4 F neighbours). That comes from the closed shell's own orbital, counted from the band edge, which avoids the self-interaction that spreads such a carrier. This level moves with that edge, so HSE06's shift is no part of its depth. A missing state could only deepen the acceptor level.", "At a charge of −1, it has 2 Bi at 2.26 to 2.50 Å, 1 Ag at 2.37 Å and 6 F at 2.40 to 2.74 Å, and one F atom has moved 1.1 Å away from it. At a charge of 0 the defect has the trapped hole. 79% of its orbital is on one Ag, with 8% on one F nearby. The Ag's 4 bonds to F, of 2.37 to 2.52 Å, change by between −0.32 and +0.21 Å. The Ag moves 0.43 Å relative to those neighbours.", "Formation energy, not settled: −0.66 eV with the Fermi level in mid-gap (0.51 eV at the valence-band top and −3.49 eV at the conduction-band bottom), under the conditions of growth that favour the defect most, with a chemical potential, counted from the element at 0 K, of −1.47 eV for F, in equilibrium with solid BiF₃ from the Materials Project and solid AgF₂ from the Materials Project. Under the conditions that favour it least, it costs 1.03 eV more. Where the energy is below zero, the defect would form until it had moved the Fermi level.", "At a charge of 0 the defect can capture an electron from the conduction-band bottom, which frees 4.00 eV. Its luminescence isn't settled, since its levels aren't, so these numbers are only for information. The atoms then move, by 6.3 amu^½ Å in mass-weighted distance, and give 1.64 eV to phonons, so the emission peaks at 2.36 eV. Of that relaxation, 0.53 eV is the correction for the cell's size, mostly for the ions' polarisation beyond it. The motion and its forces are only those within the cell. By the forces that set off that motion, the phonons' mean energy is 41 meV, and so the Huang–Rhys factor is 40. That makes the band 0.61 eV wide at half its height in the cold, and 0.75 eV at 300 K. The two states' parabolas cross 0.85 eV up, which is the classical barrier to capture without light. Any error in HSE06's gap passes into these energies.", "At a charge of +1 at least one starting structure didn't settle, or rearranged the whole cell, and is left out."], "on_the_method": {"known_error": "This sort of defect wasn't checked systematically, but donors' levels deeper than 0.1 eV were 0.4 eV from measured ones on average, and anion vacancies' 0.6 eV; formation energies were 0.5 eV off for Schottky and Frenkel pairs, nearly all in halides, and a like calculation of neutral oxygen vacancies was 0.8 eV off."}}, "run_times": {"this_property": ["Our DFT code, r²SCAN single point (18 atoms, 45 k-points): 11 s on 4 vCPUs (AMD EPYC).", "Our DFT code, HSE06 single point with band energies (18 atoms, 3×3×3 k-mesh, bands at 3 k-points): 54 s on 16 vCPUs (AMD EPYC).", "Our DFT code, r²SCAN single point with band energies (18 atoms, 5×5×5 k-mesh, bands at 4 k-points): 29 s on 4 vCPUs (Intel Xeon).", "Our DFT code, r²SCAN DFPT Γ-point phonons, permittivity and Born charges with their ground state (18 atoms, 45 k-points, further k-points of its own for the field's response): 49 s on 16 vCPUs (AMD EPYC).", "pydefect, finite-size charge corrections, 13 runs: 2 to 3 s each on 4 vCPUs, summing to 31 s.", "Its runs, timed or not, include those on the perfect crystal, and any on an element, but not those behind its hull of competing phases."]}}